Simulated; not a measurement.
{"formula": "Sr2MgRh2", "space_group": "P4/mbm", "property": "orbital make-up of the electronic states", "method": {"name": "r²SCAN, with Löwdin's projections of the states", "program": "our DFT code", "known_error": "In our tests on 61 crystals, our DFT code and VASP agreed within 0.05 eV on a centre and 1 point on a share nine times in ten, but another choice of orbitals often changes a share by 10 to 60% of itself, and typically moves a centre by 0.1 eV, or by 0.3 for an early metal's d and 0.7 for a metal's p."}, "notes": ["Our DFT code projects the states on free atoms' orbitals, made orthogonal by Löwdin's method, and our own script averages over energy, so counts and shares are approximate.", "A shell's centre is the mean energy of the middle 80% of its filled states, over all its element's atoms, and its marks are the means around their 10% and 90% points. Its count includes its share of the bonds, so a formally empty shell has one too.", "Energies are from the Fermi level, and states are counted down to −12 eV. A shell may have gaps between its marks, so its centre is a mean and needn't be a level. Weight in a distant band can pull a mark far out, and the centre too.", "Densities of states are of both spins, and are converged to about 5%, except beside narrow peaks and in dips. Those at the Fermi level are averaged over about 0.1 eV, so beside a steep edge they take in its tail.", "The rest of the states lies in shells that aren't named, such as most elements' outer s, or in no orbital, as between the atoms. Most metals' empty p shells aren't projected on, so their neighbours' counts and shares take in part of that weight.", "The empty d shell of Sr is projected on for the shares, and not for the counts.", "The d shell of Sr is wide enough to take in part of the neighbours' states, so its weight at the Fermi level can be too high."], "structure": {"cell": {"a": 7.219, "c": 4.611}, "sites": [["Sr", "4g", 0.1727, 0.6727, 0], ["Mg", "2b", 0, 0, 0.5], ["Rh", "4h", 0.3728, 0.8728, 0.5]], "relaxed_in": "r²SCAN", "starting_structure": "a calculated one from the Alexandria database"}, "values": {"filled_shells": {"Rh 4d": {"electrons_per_atom": 8.9, "centre_eV": -1.58, "lower_mark_eV": -2.5, "upper_mark_eV": -0.6}}, "states_at_the_fermi_level_per_eV_per_atom": 0.3, "mean_states_per_eV_per_atom_in_ranges_from_the_fermi_level": {"−1.5 to 0 eV": 1.37, "−0.3 to 0 eV": 0.53, "0 to 0.3 eV": 0.26, "0 to 1.5 eV": 0.47}, "shares_at_the_fermi_level_percent": {"Rh 4d": 42, "Sr 4d": 24, "the rest": 34}, "states_at_the_fermi_level_per_eV_per_atom_of_its_element": {"Sr 4d": 0.18, "Rh 4d": 0.31}}, "ground_state": {"method": "r²SCAN", "program": "our DFT code", "energy_above_hull_meV_per_atom": 91, "magnetic_order": "none"}, "notes_on_the_results": {"notes": ["Within 1.5 eV of the Fermi level the density of states, per eV and atom and averaged over about 0.1 eV, is highest (2.37) at the lower end of that range. Within 1.5 eV of the Fermi level it is lowest (0.22) at +0.05 eV.", "The remaining notes are on the crystal's structure and ground state.", "Another structure of this formula, one from Alexandria in space group Immm, lies 82 meV per atom below the crystal."]}, "run_times": {"this_property": ["Our DFT code, r²SCAN single point with density of states, 2 runs (10 atoms, 200 k-points, 1,134-point k-mesh for the density of states): 23 to 29 s each on 16 vCPUs (Intel Xeon).", "Of these, the runs added for the analysis of the shells (methods run: r²SCAN) used 7.7 vCPU-minutes.", "Of these, the runs added for the analysis of the Fermi level (methods run: r²SCAN) used 6.1 vCPU-minutes.", "A calculation may also rest on runs that weren't added for it."]}}